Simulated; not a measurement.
{"formula": "Sc(NO3)3", "space_group": "P2_1/c", "property": "spin–orbit splittings at the band edges", "method": {"name": "r²SCAN with spin–orbit coupling", "program": "dft", "known_error": "In our tests on 11 semiconductors with no atom heavier than tellurium, r²SCAN's split-off energies were typically 5% under the measured ones (in Carrier and Wei, arXiv:cond-mat/0403409), while its gaps are usually too narrow, and its spin splittings have had only one test against measurement (Sakano et al., arXiv:1205.3005)."}, "notes": ["The bands, and so the gap, were made self-consistent with spin–orbit coupling, with no atom moved.", "The crystal has an inversion, which with time reversal keeps every level twofold, so no band's spins are split.", "Coordinates of k are in the reciprocal axes of the conventional cell.", "The remaining notes are on the crystal's structure and ground state.", "The gap in r²SCAN+rVV10 is typically 20 to 30% too narrow, by our tests."], "values": {"r²SCAN_gap_without_the_coupling_eV": 3.71, "r²SCAN_gap_with_the_coupling_eV": 3.71, "valence_top_at": "near k = (0.46, 0, 0.21)", "conduction_bottom_at": "zone-boundary point k = (0.5, 0, 0)", "valence_spin_splitting_meV": 0, "valence_spin_splitting_coefficient_α_eV_Å": 0, "conduction_spin_splitting_meV": 0, "conduction_spin_splitting_coefficient_α_eV_Å": 0}, "structure": {"cell": {"a": 10.813, "b": 5.811, "c": 9.256, "beta": 96.69}, "sites": [["Sc", "4e", 0.2305, 0.1823, 0.2285], ["N", "4e", 0.0126, 0.1127, 0.6737], ["N", "4e", 0.2818, 0.7385, 0.2188], ["N", "4e", 0.3913, 0.2153, 1.0116], ["O", "4e", 0.0562, 0.252, 0.0861], ["O", "4e", 0.0828, 0.0674, 0.7886], ["O", "4e", 0.093, 0.5328, 0.8531], ["O", "4e", 0.2112, 0.6646, 0.6188], ["O", "4e", 0.2743, 0.2385, 0.9643], ["O", "4e", 0.3092, 0.5324, 0.2124], ["O", "4e", 0.3249, 0.6395, 0.8238], ["O", "4e", 0.412, 0.1577, 0.1434], ["O", "4e", 0.4714, 0.2528, 0.4339]], "relaxed_in": "r²SCAN+rVV10", "starting_structure": "a guess, made by putting other elements into another crystal's structure, and relaxing or resizing it with learned potentials"}, "ground_state": {"method": "r²SCAN+rVV10", "program": "dft", "energy_above_hull_meV_per_atom": 0, "magnetic_order": "none"}, "notes_on_the_results": {"notes": ["Without the coupling, neither edge is a threefold level that lies clear of the other bands, so no split-off energy is given."]}, "run_times": {"this_property": ["r²SCAN single point, 2 runs (52 atoms): 8 s (18 k-points) and 17 s (72 k-points) on 16 vCPUs (AMD EPYC).", "r²SCAN single point with band energies, 3 runs (52 atoms, 18 k-points): from 13 s (bands at 15 k-points) to 34 s (bands at 68 k-points) on 16 vCPUs (AMD EPYC), summing to 66 s.", "r²SCAN+SOC single point with band energies (52 atoms, 18 k-points, with a search for the band edges over many further k-points): 43 s on 16 vCPUs (AMD EPYC).", "Together these used 36 vCPU-minutes."]}}